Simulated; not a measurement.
{"formula": "Nb6VZn", "space_group": "I4/mmm", "property": "electric field gradients and quadrupole couplings", "method": {"name": "r²SCAN", "program": "dft", "known_error": "In our tests on 74 crystals, none a known magnet or with a U, 83 quadrupole couplings lay typically 10% from the measured ones, but small ones can be far off, and in four salts with nearly degenerate d orbitals Fe's Mössbauer splittings were mostly 1.6 to 3 times too large."}, "notes": ["The gradients are those of the magnetic state, whose order, uneven filling of the orbitals or slight distortion can give a site a gradient or an asymmetry that the structure's symmetry forbids. An NQR line leaves out the hyperfine field of that order, which would split it.", "The remaining notes are on the crystal's structure and ground state.", "r²SCAN can give a metal moments that are too large, or that the real one lacks, and can choose the wrong order."], "caution": "Some of these results are doubtful; see the notes after them.", "structure": {"cell": {"a": 4.665, "c": 12.611}, "sites": [["Nb", "4e", 0, 0, 0.2456], ["Nb", "8g", 0, 0.5, 0.1221], ["V", "2a", 0, 0, 0], ["Zn", "2b", 0, 0, 0.5]], "relaxed_in": "r²SCAN", "starting_structure": "a calculated one from the Alexandria database"}, "values": {"sites": null}, "ground_state": {"method": "r²SCAN", "program": "dft", "energy_above_hull_meV_per_atom": 101, "magnetic_order": "antiferromagnetic"}, "notes_on_the_results": {"notes": ["The gradients are for atoms at rest. Vzz is the tensor's principal value of largest size, in 10²¹ V/m², and η its asymmetry. C_Q is the size of eQVzz/h, for ⁹³Nb, which has spin 9/2 and Q = −320 mb (Stone, IAEA, INDC(NDS)-0833, 2021). A site's number counts its element's sites in the structure's order. None is given as a value, since a gradient at Nb didn't settle.", "The gradient at Nb1 didn't settle, since its Vzz of about +0.93 changes by 0.25 on a coarser mesh of k-points.", "At Nb2, Vzz = −1.50 at right angles to c and η = 0.90, so ⁹³Nb has C_Q = 11.6 MHz and its highest NQR line at 1.80 MHz. A coarser mesh of k-points changes it by 7%.", "By Löwdin's projections, Nb2's d orbitals hold 4.46 electrons, and dxy + dx²−y² − (dxz + dyz)/2 − dz² is −0.05, with z along the axis of Vzz. These counts move charge from anions to cations, so they compare only between sites with like neighbours, and to about 0.03 electron. A positive imbalance makes Vzz more positive, but uneven p orbitals, which aren't counted, often outweigh it.", "Vzz at other sites: V −3.31, Zn −0.07. Vzz at Zn is unsure, since it changes much with the k-points.", "At another element's site that isn't called unsure, a coarser mesh of k-points may change the gradient by up to a quarter, or by 0.04 × 10²¹ V/m² where it is small."]}, "run_times": {"this_property": ["r²SCAN single point with electric field gradients, 2 runs (16 atoms, spin-polarised): 37 s (720 k-points) and 66 s (320 k-points) on 16 vCPUs.", "r²SCAN single point (16 atoms, 400 k-points, spin-polarised): 34 s on 16 vCPUs (AMD EPYC).", "Together these used 37 vCPU-minutes."]}}